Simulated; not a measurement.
{"formula": "CdZn3Se4", "space_group": "P-4m2", "property": "point defect", "of": {"defect": "Li on Cd's site"}, "method": {"name": "DD-RSH-CAM supercell at one k-point, with the atoms held where r²SCAN+rVV10 left them after a search in PBEsol, and corrected for its size", "program": "VASP 6.6.1, with our DFT code for the band gap and the permittivities, and pydefect 0.10.1 for the correction", "known_error": "Four deep acceptors' levels were 0.4 to 1.2 eV deeper than measured."}, "notes": ["Charges from +1 to −1 were calculated, in a supercell of 64 atoms whose images lie 11.5 Å apart. There, at one mean-value k-point, away from Γ, VASP relaxed seven defect structures with PBEsol, and then, with r²SCAN+rVV10, the best at each charge that the defect held. A relaxation stops, often at its first step in the second functional, once it is predicted to gain under 4 meV more in the first or 8 meV in the second, and that gain is counted. One that runs out of steps may have up to 50 meV left. The size correction (after Kumagai and Oba) uses a static permittivity of 9.5 to 9.6 by axis.", "This Li has no valence electron left to give once the defect's charge is −1, so at +1 the further holes are on the host's atoms, some of which may have formed a new bond. Only the nearest neighbours are listed, so longer bonds may be left out.", "The remaining notes are on the crystal's structure and ground state.", "The gap in r²SCAN+rVV10 is typically 20 to 30% too narrow, by our tests."], "caution": "Some of these results are doubtful; see the notes after them.", "structure": {"cell": {"a": 4.051, "c": 11.604}, "sites": [["Cd", "1a", 0, 0, 0], ["Zn", "1d", 0, 0, 0.5], ["Zn", "2f", 0.5, 0.5, 0.2616], ["Se", "2g", 0, 0.5, 0.1432], ["Se", "2g", 0, 0.5, 0.6192]], "relaxed_in": "r²SCAN+rVV10", "starting_structure": "a calculated one from the Alexandria database"}, "values": {"host_band_gap_eV": 2.69, "stable_charges": [1, -1], "further_charges_may_be_stable": true, "transition_levels": [{"charges": "+1/-1", "above_valence_band_eV": 0.13, "below_conduction_band_eV": 2.57}]}, "ground_state": {"method": "r²SCAN+rVV10", "program": "our DFT code", "energy_above_hull_meV_per_atom": 10, "magnetic_order": "none"}, "notes_on_the_results": {"notes": ["VASP then ran DD-RSH-CAM on three of the defect's structures and on the perfect cell, with the atoms held. Those are the states that were stable in r²SCAN or might become so, and the hybrid hasn't tested any other charge. The valence-band top is the perfect cell's highest level, moved by r²SCAN's step from its k-point to the true top, and the gap of 2.7 eV is DD-RSH-CAM's by our DFT code. DD-RSH-CAM's share of exact exchange falls from 100% at short range to 16% at long range, which is the inverse of the crystal's electronic permittivity, and is half way between at 0.4 Å.", "As the Fermi level rises through the gap, the defect's charge goes from +1 to −1. (+1/−1) lies 0.13 eV above the valence-band top and 2.57 eV below the conduction-band bottom. It takes more than one electron at once, but there the charge 0 lies 0.03 eV higher by a hydrogen-like estimate, so near that a negative U isn't shown.", "Counting from the valence-band top, the study from r²SCAN+rVV10's energies, in HSE06's gap of 2.1 eV, has (0/−1) shallow, about 0.096 eV from the valence-band top by a hydrogen-like model.", "At a charge of −1, it has 4 Se at 2.50 Å, where Cd had 4 Se at 2.62 Å. At a charge of +1, it has 4 Se at 2.38 to 2.57 Å, where Cd had 4 Se at 2.62 Å, and lies 0.5 Å off the site, and 2 Se atoms have moved 0.7 to 0.9 Å off their sites.", "In DD-RSH-CAM some of the charge is in a band at a charge of 0, so that state is left out.", "These further numbers aren't settled. A state at a charge of 0 isn't counted, since some of the charge is in a band. If it is counted, then by DD-RSH-CAM's own states, at +1, 0 and −1, (0/−1) lies 0.32 eV above the valence-band top. The energy of so spread a hole depends on the cell. At its one k-point, the perfect crystal's highest filled level lies 0.13 eV below the valence-band top, and the hole gains up to 0.24 eV by exchange with itself.", "A charge of 0 came out stable in r²SCAN, and here its energy is only an estimate, so the level that skips it may be false."]}, "run_times": {"this_property": ["Our DFT code, r²SCAN DFPT permittivity and Born charges with their ground state (8 atoms, 100 k-points, 324-point k-mesh for the density and further k-points of its own for the field's response): 48 s on 16 vCPUs (AMD EPYC).", "Our DFT code, RPA@r²SCAN dielectric matrix at one q-point with its ground state (8 atoms, 4 k-points, 795 empty bands, 150 eV screening cutoff): 15 s on 16 vCPUs (AMD EPYC).", "Our DFT code, DD-RSH-CAM single point (8 atoms, 50 k-points): 56 s on 16 vCPUs (AMD EPYC).", "Our DFT code, r²SCAN single point, 2 runs (8 atoms): 9 s (50 k-points) and 14 s (196 k-points) on 4 vCPUs (AMD EPYC).", "Our DFT code, r²SCAN single point with band energies, 3 runs (8 atoms): from 7 s (50 k-points, bands at 3 k-points) to 16 s (50 k-points, bands at 58 k-points) on 4 vCPUs (AMD EPYC), summing to 33 s.", "Our DFT code, HSE06 single point (8 atoms, 50 k-points): 25 s on 16 vCPUs (AMD EPYC).", "Our DFT code, r²SCAN DFPT Γ-point phonons, permittivity and Born charges with their ground state (8 atoms, 100 k-points, 324-point k-mesh for the density and further k-points of its own for the field's response): 54 s on 16 vCPUs (AMD EPYC).", "pydefect, finite-size charge corrections, 8 runs: 2 to 3 s each on 4 vCPUs, summing to 17 s.", "Its runs, timed or not, include those on the perfect crystal, and the semilocal search for the defect's structures."]}}